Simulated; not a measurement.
{"formula": "CaSn3I8", "space_group": "R-3m", "property": "relaxed structure and formation energy", "method": {"name": "r²SCAN+rVV10", "program": "our DFT code", "known_error": "On layered crystals in our tests, it missed measured formation enthalpies by 0.08 eV per atom and volumes by 1.9% on average. Its competing phases and elements may have used any of our builds. Put on one zero, their energies agreed within 0.13 meV per atom in nine of ten, but about one magnetic run in fifty ended in another state."}, "notes": ["A learned potential took the relaxation's first steps, and DFT finished it. No distortion of lower symmetry was looked for, except any that an order of spins or orbitals brings, so the crystal may be unstable against one.", "The values with spin–orbit coupling rest on a further run, with no atom moved. All the others leave it out. In our tests on six compounds, our DFT code and VASP differed by 0.01 eV per atom on average in the coupling's effect on the formation energy.", "The hull is built from a list of measured and predicted phases of these elements, in the same method. Most of those were relaxed by a learned potential and then loosely by DFT, which in a few left the potential's cell as it was.", "A label such as Sn1 counts that element's sites, in the structure's order.", "The formation energy is relative to fcc Ca, grey Sn and solid I₂.", "The gap of a halide in r²SCAN+rVV10 is typically 25 to 35% too narrow, by our tests.", "With spin–orbit coupling a gap in r²SCAN+rVV10 is usually too narrow, so it needn't be nearer the real one than the gap without."], "structure": {"cell": {"a": 4.474, "c": 84.3}, "sites": [["Ca", "3a", 0, 0, 0], ["Sn", "3b", 0, 0, 0.5], ["Sn", "6c", 0, 0, 0.4166], ["I", "6c", 0, 0, 0.0612], ["I", "6c", 0, 0, 0.1446], ["I", "6c", 0, 0, 0.2279], ["I", "6c", 0, 0, 0.3123]], "relaxed_in": "r²SCAN+rVV10", "before_relaxation": {"source": "a calculated one, made by putting other elements into a structure from the Materials Project or the Crystallography Open Database and relaxing it with the learned potential PET-OMat", "space_group": "R-3m", "cell": {"a": 4.581, "c": 90.067}, "sites": [["Ca", "3a", 0, 0, 0], ["Sn", "3b", 0, 0, 0.5], ["Sn", "6c", 0, 0, 0.4165], ["I", "6c", 0, 0, 0.0627], ["I", "6c", 0, 0, 0.1463], ["I", "6c", 0, 0, 0.2298], ["I", "6c", 0, 0, 0.314]]}}, "values": {"formation_energy_eV_per_atom": -0.854, "energy_above_hull_meV_per_atom": 1, "cohesive_energy_eV_per_atom": 2.87, "band_gap_eV": 2.09, "gap_is_direct": true, "least_direct_gap_eV": 2.09, "density_g_per_cm3": 4.81, "volume_Å3_per_atom": 40.59, "magnetic_order": "none", "formation_energy_with_spin_orbit_eV_per_atom": -0.834, "band_gap_with_spin_orbit_eV": 1.89, "least_direct_gap_with_spin_orbit_eV": 1.89, "dimensions_of_bonding": 2, "is_polar": false, "nearest_neighbours_Å": {"Ca–I": 3.13, "Sn–I": 3.18}, "neighbours": {"Ca": "6 I at 3.13 Å [CaI₆ octahedron]", "Sn1 and Sn2": "6 I at 3.18 Å [SnI₆ octahedron]", "I1, I2 and I3": "3 Sn at 3.18 Å", "I4": "3 Ca at 3.13 Å"}, "lowest_mixture_of_other_formulas": [{"formula": "SnI2", "space_group": "P3m1", "share_of_atoms": 0.625, "formation_energy_eV_per_atom": -0.523, "structure_is_by_analogy": true}, {"formula": "Ca2SnI6", "space_group": "P-31m", "share_of_atoms": 0.375, "formation_energy_eV_per_atom": -1.408, "structure_is_from": "Alexandria"}], "energy_above_that_mixture_meV_per_atom": 1}, "notes_on_the_results": {"notes": ["Through its 6 I, Ca shares edges with 6 Ca. Through its 6 I, each Sn shares edges with 6 Sn.", "The strongest bonds, judged by their lengths, form layers, and the shortest contact between those is I–I at 4.19 Å.", "No other structure of this formula was found to lie lower.", "No moments survive from a start with parallel spins.", "The band gap is direct, at the zone-boundary point k = (0, 0, 1.5). Here k is in the reciprocal axes of the conventional cell."]}, "run_times": {"relaxation_and_ground_state": ["Our DFT code, r²SCAN+rVV10 single point, 2 runs (12 atoms, 25 k-points): 8 s and 16 s (spin-polarised) on 4 vCPUs (Intel Xeon).", "Our DFT code, r²SCAN+rVV10 relaxation (12 atoms, 25 k-points, 7 steps): 23 s on 4 vCPUs (Intel Xeon).", "Our DFT code, r²SCAN+rVV10 relaxation (12 atoms, 100 k-points, 2 steps): 7 s on 16 vCPUs (Intel Xeon).", "Our DFT code, r²SCAN+rVV10 single point with band energies (12 atoms, 25 k-points, bands at 29 k-points): 10 s on 16 vCPUs (Intel Xeon).", "Our DFT code, r²SCAN+rVV10 single point with band energies (12 atoms, 25 k-points, bands at 14 k-points): 23 s on 4 vCPUs (Intel Xeon).", "Our DFT code, r²SCAN+rVV10+SOC single point with band energies, 2 runs (12 atoms, 25 k-points): 12 s (bands at 8 k-points) and 33 s (with a search for the band edges over many further k-points) on 16 vCPUs (Intel Xeon).", "Together these used 21 vCPU-minutes."]}}